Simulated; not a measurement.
{"formula": "FeS", "space_group": "P-62c", "property": "Bader charges", "method": {"name": "r²SCAN, with Bader's analysis of the density", "program": "our DFT code", "known_error": "In our tests on over 100 crystals, our DFT code's and VASP's mean charges of an element differed by 0.01 e in the median, and by about 0.3 e at most, in perchlorates, where our DFT code's match a calculation with all the electrons."}, "notes": ["Sites are numbered by element in the order of the structure's list, and are given only where an element's atoms differ by 0.05 e or more.", "A Bader charge is not an oxidation state: in a salt it's usually smaller, and in an alloy it also counts how the atoms share the space.", "Our own script averages the atoms' charges, and gives any maximum of the density on a bond between two like atoms of a non-metal or metalloid to those atoms.", "The remaining notes are on the crystal's structure and ground state.", "A real form can lie above another if it is made at high pressure or temperature. DFT can also misrank two forms, as r²SCAN puts rutile above anatase, and hcp Co above bcc.", "r²SCAN's large moments can open a gap in a chalcogenide or pnictide of Fe, Co or Ni that is really a metal, as FeSe is, though a real gap may also be over twice as wide.", "r²SCAN can choose the wrong magnetic order, or give one to a crystal that really has none."], "caution": "The crystal's structure or ground state is in some doubt; see the notes after the results.", "values": {"mean_charges_e": {"Fe": 1.02, "S": -1.02}, "charges_of_unlike_sites_e": {"S1": -1.07, "S2": -1.04, "S3": -0.99}, "mean_basin_volumes_Å3": {"Fe": 10.3, "S": 19.8}}, "structure": {"cell": {"a": 5.944, "c": 11.819}, "sites": [["Fe", "12i", 0.0733, 0.3978, 0.1219], ["S", "2a", 0, 0, 0], ["S", "4f", "1/3", "2/3", 0.5251], ["S", "6h", 0.3346, 0.3347, 0.25]], "relaxed_in": "r²SCAN", "starting_structure": "a measured one from the Crystallography Open Database"}, "ground_state": {"method": "r²SCAN", "program": "our DFT code", "energy_above_hull_meV_per_atom": 41, "magnetic_order": "antiferromagnetic"}, "notes_on_the_results": {"notes": ["The remaining notes are on the crystal's structure and ground state.", "The crystal lies 41 meV per atom above another structure of this formula, a measured one (COD 4124261) in space group P4/nmm."]}, "run_times": {"this_property": ["Our DFT code, r²SCAN single point with Bader charges (24 atoms, 196 k-points, spin-polarised): 74 s on 16 vCPUs (AMD EPYC)."]}}